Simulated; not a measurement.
{"formula": "RbTlSiTe2S", "space_group": "C2/m", "property": "refractive index and optical absorption", "method": {"name": "r²SCAN+rVV10 by independent particles, moved to HSE06's gap, without excitons, local fields, phonons or spin–orbit coupling", "program": "dft", "known_error": "In our tests on 54 crystals with direct gaps over 1.2 eV, it missed the refractive index measured below the gap by 3% on average, while Abbe numbers were about a quarter too high, and absorption near the edge was often only half the measured."}, "notes": ["If p, d or f levels of Tl and Te form a band edge, spin–orbit coupling mixes them, which can brighten a weak or forbidden transition, though not one that parity forbids, and can shrink the spread between polarisations.", "The onsets share the error of HSE06's gap. In our tests on 150 semiconductors to which it gave 1 to 4 eV, HSE06 missed the measured gap by 0.3 eV on average, and was up to about 1 eV too narrow in ionic ones.", "Coordinates of k are in the reciprocal axes of the conventional cell.", "The remaining notes are on the crystal's structure and ground state.", "The gap in r²SCAN+rVV10 is typically 20 to 30% too narrow, by our tests.", "With spin–orbit coupling a gap in r²SCAN+rVV10 is usually too narrow, so it needn't be nearer the real one than the gap without."], "caution": "Some of these results are doubtful; see the notes after them.", "structure": {"cell": {"a": 13.946, "b": 7.069, "c": 10.349, "beta": 127.09}, "sites": [["Rb", "4i", 0.2428, 0, 0.8511], ["Tl", "4i", 0.3901, 0, 0.617], ["Si", "4i", 0.1041, 0, 0.1724], ["Te", "4i", 0.0909, 0, 0.399], ["Te", "4i", 0.3127, 0, 0.2584], ["S", "4g", 0, 0.2293, 0]], "relaxed_in": "r²SCAN+rVV10", "starting_structure": "a calculated one from the Open Quantum Materials Database"}, "values": {"refractive_index_at_long_wavelengths": 2.52, "electronic_permittivity": 6.34, "refractive_index_at_589_nm": 2.83, "refractive_index_at_589_nm_by_polarisation": {"along b": 2.77, "at 22° from c": 2.81, "at 15° from a": 2.9}, "birefringence_at_long_wavelengths": 0.162, "birefringence_at_589_nm": 0.128, "abbe_number": null, "onset_of_direct_absorption_at_1_per_μm_eV": 2.39, "onset_above_band_gap_eV": 0.15, "onset_of_direct_absorption_at_10_per_μm_eV": 2.9, "direct_absorption_at_589_nm_per_μm": 0, "efficiency_of_an_ideal_solar_cell_0.5_μm_thick_by_direct_absorption_percent": 13.8}, "ground_state": {"method": "r²SCAN+rVV10", "program": "dft", "energy_above_hull_meV_per_atom": 8, "magnetic_order": "none"}, "notes_on_the_results": {"notes": ["Every transition is moved up by 0.39 eV, which makes the least direct gap 2.32 eV, as in HSE06. The band gap in HSE06 is 2.23 eV, and without phonons nothing is absorbed between the two.", "The transition across r²SCAN+rVV10's least direct gap, at a point near k = (0, 0.59, 0), is weak: its Kane energy 2|p|²/m is 0.11 eV, as a mean over polarisations. The first transition at that point whose mean Kane energy is 1 eV or more lies 0.52 eV higher.", "Some polarisation reaches 1 per μm at 2.36 eV, and at 2.62 eV all of them do, a spread of 0.26 eV. The first polarisation lies along b and the last at 14° from c, 90° apart.", "Up to 9 eV, the mean ε₂, smoothed by 0.1 eV, has peaks of 8.3 at 4.3 eV, 8.3 at 5.2 eV and 6.4 at 6.7 eV.", "The mean index rises by 0.3873 from 656 to 486 nm, for an Abbe number of 4.7, which doesn't count, since the crystal absorbs at or near those wavelengths.", "Sunlight (AM1.5G) offers 10.0 mA/cm² above the band gap of 2.23 eV, of which a film 500 nm thick on a mirror, with no reflection at its front, absorbs 7.8 by direct transitions. With only the radiative loss of a perfect absorber with that gap, a film's efficiency would be 13.8%.", "Spin–orbit coupling, which is left out, narrows the least direct gap by 0.16 eV, and may move the onsets by as much."]}, "run_times": {"this_property": ["HSE06 single point with band energies (12 atoms, 30 k-points, bands at 9 k-points): 37 s on 16 vCPUs (Intel Xeon).", "r²SCAN+rVV10 single point with independent-particle optics (12 atoms, 45 k-points, 134 bands, k·p interpolation between the k-points): 3.4 min on 4 vCPUs (Intel Xeon).", "r²SCAN+rVV10 single point with independent-particle optics (12 atoms, 45 k-points, 1 k-point for the optics, 25 empty bands): 86 s on 4 vCPUs (Intel Xeon).", "Together these used 29 vCPU-minutes."]}}